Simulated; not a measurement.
{"formula": "C8H7CoN3O2S2", "space_group": "P-1", "property": "relaxed structure and formation energy", "method": {"name": "r²SCAN+rVV10", "program": "dft", "known_error": "On molecular and organic crystals with hydrogen in our tests, none with a Hubbard U, it put 14 formation energies 0.1 eV per atom below their measured enthalpies, and made volumes 5% too small, on average. Its competing phases and elements may have used one too. Put on one zero, their energies agreed within 0.13 meV per atom in nine of ten, but about one magnetic run in fifty ended in another state."}, "notes": ["The hull is built from a list of measured and predicted phases of these elements, in the same method. Most of those were relaxed by a learned potential and then loosely by DFT, which in a few left the potential's cell as it was.", "In our tests the cohesive energies of 22 transition metals missed by 0.4 eV per atom on average, and a compound carries its elements' errors in proportion.", "The formation energy leaves out zero-point energy, which matters with so much hydrogen.", "An organic compound can lie far above the hull and still keep, since its bonds change only over high barriers.", "The groups are judged by their atoms' distances, and leave out bonds to metals.", "A label such as C1 counts that element's sites, in the structure's order.", "Our list of phases has no other structure of this formula, so none was compared.", "Its gap is called direct or indirect in the zone of the magnetic cell, which is twice as large as the crystal's primitive cell and folds its bands.", "Without a U, the gap in r²SCAN+rVV10 of a compound with moments on an open d shell can be several times too narrow.", "r²SCAN+rVV10 can choose the wrong magnetic order, or give one to a crystal that really has none."], "caution": "Some of these results are doubtful; see the notes after them.", "values": {"formation_energy_eV_per_atom": -0.078, "energy_above_hull_meV_per_atom": 362, "cohesive_energy_eV_per_atom": 4.83, "band_gap_eV": 1.3, "gap_is_direct": true, "least_direct_gap_eV": 1.3, "density_g_per_cm3": 1.85, "volume_Å3_per_atom": 11.74, "magnetic_order": "antiferromagnetic", "kind_of_order_is_decided_in_this_method": true, "net_moment_μB_per_formula_unit": 0.0, "covalent_groups_of_non_metals_per_formula_unit": {"C6H7NO2": 1, "CNS": 2}, "dimensions_of_bonding": 2, "is_polar": false, "nearest_neighbours_Å": {"C–H": 1.08, "C–N": 1.17, "C–O": 1.33, "O–N": 1.34, "C–S": 1.63, "Co–N": 1.98}, "neighbours": {"Co": "2 N at 1.98 and 2.01 Å, 2 O at 2.09 and 2.12 Å and 2 S at 2.52 and 2.61 Å [CoN₂O₂S₂ octahedron, angles 72 to 101°]", "C1 and C5": "1 H at 1.08 Å, 1 N at 1.35 Å and 1 C at 1.37 to 1.38 Å (N–C–C 120 to 121°)", "C2 and C6": "1 H at 1.08 Å and 2 C at 1.37 to 1.40 Å (C–C–C 119°)", "C3 and C8": "1 N at 1.17 Å and 1 S at 1.63 Å (N–C–S 178 to 179°)", "C4": "1 O at 1.33 Å and 2 C at 1.40 Å", "C7": "3 H at 1.09 Å and 1 O at 1.43 Å", "O1": "1 N at 1.34 Å and 2 Co at 2.09 and 2.12 Å", "O2": "2 C at 1.33 and 1.43 Å (118° apart)", "N1": "1 O at 1.34 Å and 2 C at 1.35 Å", "N2 and N3": "1 C at 1.17 Å and 1 Co at 1.98 to 2.01 Å (C–N–Co 160 to 161°)", "H1, H2, H3, H4, H5, H6 and H7": "1 C at 1.08 to 1.09 Å", "S1 and S2": "1 C at 1.63 Å and 1 Co at 2.52 to 2.61 Å (C–S–Co 102°)"}, "shortest_distances_of_other_pairs_Å": {"Co–Co": 3.41}, "lowest_mixture_of_other_formulas": [{"formula": "NH4CH2O2N", "space_group": "Ibam", "share_of_atoms": 0.478, "formation_energy_eV_per_atom": -0.731, "structure_is_from": "the Materials Project"}, {"formula": "C", "share_of_atoms": 0.283}, {"formula": "CoS2", "space_group": "Pa-3", "share_of_atoms": 0.13, "formation_energy_eV_per_atom": -0.504, "structure_is_from": "the Materials Project"}, {"formula": "C3H6N6", "space_group": "P2_1/c", "share_of_atoms": 0.109, "formation_energy_eV_per_atom": -0.23}], "energy_above_that_mixture_meV_per_atom": 362}, "measured": ["Measured at 298 K: a = 7.884 Å, b = 8.213 Å, c = 9.860 Å, α = 75.32°, β = 74.17° and γ = 72.36° (Zhang et al., Acta Crystallographica E, 2006; COD 2211514). The relaxed volume is 6.1% smaller. In the measured cell, the relaxed fractional coordinates put the farthest atom 0.44 Å from its measured place. One C atom's nearest N in the measured crystal lies at 1.15 Å, and in the relaxed one those two lie 1.17 Å apart. Either the calculation or the measurement may be at fault, since published coordinates are often much less sure than the cell.", "Measured: volume 12.50 Å³/atom (298 K, diffraction)."], "structure": {"cell": {"a": 7.373, "b": 8.242, "c": 10.074, "alpha": 71.74, "beta": 68.83, "gamma": 79.08}, "sites": [["Co", "2i", 0.1284, 0.1559, -0.0073], ["C", "2i", 0.0498, 0.8188, 0.3508], ["C", "2i", 0.1137, 0.7024, 0.4588], ["C", "2i", 0.1697, 0.5455, 0.8504], ["C", "2i", 0.2402, 0.5597, 0.426], ["C", "2i", 0.2376, 0.6666, 0.1767], ["C", "2i", 0.3068, 0.5457, 0.281], ["C", "2i", 0.405, 0.2926, 0.5122], ["C", "2i", 0.4779, 0.0499, 0.1418], ["O", "2i", 0.0313, 0.9094, 0.1147], ["O", "2i", 0.2856, 0.4456, 0.5387], ["N", "2i", 0.1083, 0.7972, 0.2134], ["N", "2i", 0.1567, 0.3983, 0.8777], ["N", "2i", 0.3794, 1.0422, 0.8831], ["H", "2i", 0.0637, 0.7184, 0.5696], ["H", "2i", 0.0503, 0.0694, 0.6337], ["H", "2i", 0.2777, 0.6639, 0.0629], ["H", "2i", 0.3415, 0.2277, 0.462], ["H", "2i", 0.4082, 0.4412, 0.2479], ["H", "2i", 0.4486, 0.6765, 0.5611], ["H", "2i", 0.4082, 0.2129, 0.6203], ["S", "2i", 0.1907, 0.7494, 0.8167], ["S", "2i", 0.2792, 0.1793, 0.1731]], "relaxed_in": "r²SCAN+rVV10", "before_relaxation": {"source": "a measured one from the Crystallography Open Database", "space_group": "P-1", "cell": {"a": 7.884, "b": 8.213, "c": 9.86, "alpha": 75.32, "beta": 74.17, "gamma": 72.36}, "sites": [["Co", "2i", 0.1221, 0.1347, 0.0102], ["C", "2i", 0.0292, 0.8006, 0.3566], ["C", "2i", 0.0965, 0.6776, 0.4623], ["C", "2i", 0.1588, 0.5123, 0.8612], ["C", "2i", 0.2452, 0.5411, 0.4286], ["C", "2i", 0.2505, 0.6616, 0.1836], ["C", "2i", 0.3222, 0.5357, 0.2874], ["C", "2i", 0.4379, 0.2703, 0.5124], ["C", "2i", 0.4844, 0.0563, 0.146], ["O", "2i", 0.0326, 0.9118, 0.1161], ["O", "2i", 0.2995, 0.4234, 0.5407], ["N", "2i", 0.1052, 0.79, 0.2188], ["N", "2i", 0.1463, 0.3707, 0.891], ["N", "2i", 0.3642, 0.9998, 0.8988], ["H", "2i", 0.0429, 0.6846, 0.5578], ["H", "2i", 0.0698, 0.1074, 0.6203], ["H", "2i", 0.3034, 0.658, 0.0874], ["H", "2i", 0.4006, 0.2119, 0.4569], ["H", "2i", 0.4232, 0.4464, 0.262], ["H", "2i", 0.451, 0.6986, 0.5402], ["H", "2i", 0.4574, 0.1943, 0.6015], ["S", "2i", 0.1766, 0.7136, 0.8229], ["S", "2i", 0.2671, 0.1372, 0.2091]]}}, "notes_on_the_results": {"notes": ["DFT reaches this structure both by itself and after a learned potential has taken the relaxation's first steps. No distortion of lower symmetry was looked for, except any that an order of spins or orbitals brings, so the crystal may be unstable against one.", "The crystal's relaxation moved far from the starting structure.", "Its volume ends 6% smaller and its cell's a ends 6% shorter than in the measured structure from which it began. The calculation leaves out thermal and zero-point expansion.", "Through its 2 O and 2 S, Co shares an edge with 1 Co. That count leaves out C and N.", "The strongest bonds, judged by their lengths, form layers, and the shortest contact between those is H–H at 2.50 Å. Between atoms other than H it is O–N at 3.11 Å.", "The formation energy is relative to ferromagnetic fcc Co (lower in r²SCAN+rVV10 than its usual form), graphite, O₂ molecules, N₂ molecules, H₂ molecules and orthorhombic S₈."]}, "run_times": {"relaxation_and_ground_state": ["The learned potential PET-OMat, first guess at the structure, which DFT may not use (46 atoms): 25 s on 4 vCPUs (AMD EPYC).", "r²SCAN+rVV10 single point, 30 runs: from 8 s (46 atoms, 12 k-points, light settings) to 79 s (46 atoms, 60 k-points, spin-polarised, light settings) on 16 vCPUs (AMD EPYC), summing to 13 min.", "r²SCAN+rVV10 relaxation, 11 runs (spin-polarised): from 20 s (46 atoms, 18 k-points, 2 steps) to 2.4 min (46 atoms, 18 k-points, 18 steps) on 16 vCPUs (AMD EPYC), summing to 14 min.", "r²SCAN+rVV10 single point with band energies, 2 runs (92 atoms, 48 k-points, spin-polarised): 2.0 min (bands at 30 k-points) and 3.8 min (bands at 78 k-points) on 16 vCPUs (AMD EPYC).", "Together these used 8.6 vCPU-hours."]}}